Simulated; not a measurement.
{"formula": "Cs2BaNpO5", "space_group": "Immm", "property": "magnetic ordering temperature, exchange couplings and magnons", "method": {"name": "r²SCAN+U (U = 1 eV on Np) fit to collinear orders' energies, with a classical Monte Carlo", "program": "The DFT code and UppASD 6.0.2", "known_error": "Our tests had too few crystals with such spins to give its error."}, "notes": ["The couplings are from the energies of collinear orders, with the relaxed crystal held. 16 runs were made, in cells of up to 36 atoms. The k-meshes have 15 to 36 points.", "The Curie–Weiss temperature is much rougher than an ordering temperature, and can have the wrong sign where couplings compete.", "With the same couplings, quantum spins S would have mean-field and Curie–Weiss temperatures (S + 1)/S times as large as these classical ones.", "With a U the couplings and magnons may still be too strong. Classical spins order too low, which can hide that in the temperature.", "The remaining notes are on the crystal's structure and ground state.", "The ground state's moments on neptunium are the spins alone, without the orbital moments that spin–orbit coupling brings. The real moments on neptunium, and their order, may be quite different, or they may vanish.", "With spin–orbit coupling a gap in r²SCAN+U is usually too narrow, so it needn't be nearer the real one than the gap without.", "r²SCAN+U can choose the wrong magnetic order, or give one to a crystal that really has none."], "caution": "Some of these results are doubtful; see the notes after them.", "values": {"neel_temperature_K": null}, "structure": {"cell": {"a": 4.289, "b": 6.134, "c": 14.195}, "sites": [["Cs", "4i", 0, 0, 0.2802], ["Ba", "2b", 0, 0.5, 0.5], ["Np", "2d", 0.5, 0, 0.5], ["O", "2c", 0.5, 0.5, 0], ["O", "8l", 0, 0.2607, 0.0984]], "relaxed_in": "r²SCAN+U (U = 1 eV on Np)", "starting_structure": "a calculated one from the Alexandria database"}, "ground_state": {"method": "r²SCAN+U", "program": "dft", "energy_above_hull_meV_per_atom": 30, "magnetic_order": "antiferromagnetic"}, "notes_on_the_results": {"notes": ["Because of the f moments of Np, none of the figures below is given as a value.", "They are fitted to E = −Σ J e·e over pairs of unit vectors, so a positive J favours parallel spins. There are 5 couplings, out to 8.6 Å, which take in those of longer bonds. The fit misses the energies by 0.00 meV per spin, where those energies span 6.1 meV per spin. The spins are Np 1.0 μB, by the orders' net moments. Spin–orbit coupling is left out, and the functional describes the f moments of Np badly, so what follows may be far from the truth.", "The chief couplings in meV, each with the first atom's number of such neighbours and how their spins lie: Np–Np −2.92 (2 at 4.29 Å, opposed), −0.10 (2 at 6.13 Å, opposed), −0.01 (4 at 7.48 Å, parallel), +0.01 (8 at 8.02 Å, half opposed), −0.01 (2 at 8.58 Å, parallel).", "All of one atom's couplings add up to: Np +5.97 meV. In such a sum each counts as positive where it favours this order. In the model, parallel spins lie 6.0 meV per spin above this order, with the structure held.", "In the model this order is stable against every small turn, so no spiral, canting or other order lies lower.", "In a classical Monte Carlo (UppASD) it orders at 3.5 K, against 23 K in mean field. In one direction its order has next to no stiffness, since its layers or chains are hardly coupled or since couplings cancel, and a lone layer or chain of such spins never quite orders. So the Monte Carlo's figure is only an estimate: the temperature at which the order spreads across the finite sample that was simulated, or across one of its layers. Whether and where the real crystal orders would depend on its anisotropy and on quantum fluctuations, which are left out. The Curie–Weiss temperature is −23 K for these classical spins.", "Magnons, by UppASD's linear spin-wave theory without anisotropy: their band is 12 meV wide, and long waves travel at 7.6 km/s in the fastest direction. The long waves' speed in the slowest direction couldn't be settled."]}, "run_times": {"this_property": ["r²SCAN+U single point, 8 runs (18 atoms, spin-polarised): from 51 s (3×3×3 k-mesh) to 1.7 min (30 k-points) on 4 vCPUs (Intel Xeon), summing to 9.9 min.", "r²SCAN+U single point, 8 runs (36 atoms, spin-polarised): from 46 s (15 k-points) to 1.9 min (18 k-points) on 16 vCPUs (Intel Xeon), summing to 9.6 min.", "UppASD, classical Heisenberg Monte Carlo temperature scan with the model's ground state and spin waves (2 spins and 18 couplings per cell, supercells of some thousands of spins): 44 s on 16 vCPUs (AMD EPYC).", "Together these used 3.4 vCPU-hours."]}}